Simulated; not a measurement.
{"material": "Sc₂Pt on Ge(001)", "family": "metallic compounds on silicon and germanium", "design": {"semiconductor": "Ge", "face": "(001)", "contact": "Sc2Pt"}, "name": "Sc₂Pt on Ge(001)", "semiconductor": "Ge", "semiconductor_face": "(001)", "contact": "Sc2Pt", "contact_structure": "relaxed from COD 2106085", "contact_space_group": "Pnma", "spin": "none, so any magnetic order is left out", "terminating_element": null, "segregated_element": null, "method": "Periodic cells of alternating semiconductor and contact, each with two interfaces and its own orientation of the contact, which takes the strain. The learned potential PET-MAD chose each cell's endings and arrangement. Our DFT code then relaxed all but the semiconductor's middle in r²SCAN (PAW, 480 eV). A barrier joins r²SCAN's Fermi level to the bulk's HSE06 band edges through the electrostatic potential in that middle, with spin–orbit coupling in the valence edge. It and the interface energy are means of the cell's two interfaces. The interface energy is against the bulk semiconductor and the strained contact, whose strain energy is the learned potential's, at the chemical potentials given, which are in the middle of any range that is left free, and against the pure element for any added atoms. That with no reservoir has each cell at the potentials that favour it least, of those that the two crystals allow. A relaxation has settled once its forces are under 0.12 eV/Å and the next step promises under 0.03 eV, or once they are under 0.35 eV/Å and two steps have gained under 0.03 eV.", "check_against_measurements": {"summary": "This method failed its comparison with measurements on such contacts. Against published barriers of 12 compound contacts on Si and Ge, half of them sputtered nitrides and most with one reading, it was 0.30 eV off (root mean square). The difference between two contacts was 0.36 eV off, which is worse than the 0.26 eV of predicting none, and had the right sign in only 7 of 18 pairs that differ by 0.2 eV or more. Three of the nitrides, including the worst miss, had an amorphous layer at the interface, which the calculation lacks, but it fails without them too. SiGe and interface energies are unchecked. So these values are this method's, and aren't known to be a real contact's.", "properties": {}}, "known_limit": "In the comparison with measurements, six of the seven contacts on Ge whose electron barriers were calculated under 0.35 eV measure 0.49 to 0.60 eV. So a low calculated electron barrier on Ge, or a high one for holes, is probably not a real contact's.", "notes": ["every interface is clean and at 0 K; the search lets the outer 3 to 4 Å of each crystal mix, which for a reactive metal can take up most or all of the contact, as that may be only 11 Å thick", "the search is short and can miss the lowest arrangement, and the barriers have no image lowering or band bending", "the k-mesh is shifted to leave out the zone's centre, so states at a band's very edge aren't sampled; a negative barrier means that the Fermi level lies in the band, and its size is rough", "VASP supplied the band edges' small steps from the k-mesh to the true extrema, and the spin–orbit shift"], "caution": "Some of these results are doubtful; see the notes after them.", "electron_barrier_eV": 0.25, "hole_barrier_eV": 0.4, "hse06_band_gap_eV": 0.65, "interface_energy_J_per_m2": -0.29, "interface_energy_with_no_reservoir_J_per_m2": 0.04, "values_are": "means over the cells", "cells_without_a_result": 0, "barrier_standard_error_eV": 0.1, "barrier_standard_error_is": "from the 0.14 eV by which such a contact's cells usually scatter", "chemical_potentials_against_the_elements_eV": {"Ge": 0.0, "Sc": -0.81, "Pt": -1.61}, "cells": [{"contact_face": "(110)", "contact_strains_percent": [0.4, -2.4], "area_angstrom2": 64.4, "formula": "Ge71Pt15Sc32", "electron_barrier_eV": 0.27, "hole_barrier_eV": 0.38, "interface_energy_J_per_m2": -0.37, "rough_electron_barriers_at_the_semiconductors_upper_and_lower_faces_from_the_field_in_its_middle_eV": [0.33, 0.22], "depth_of_the_deepest_atom_whose_bonding_differs_from_the_bulks_angstrom": 4.2, "k_mesh": [4, 4, 1], "largest_force_eV_per_angstrom": 0.1, "relaxation_settled": true, "thickest_mixed_layer_angstrom": 3.2, "contact_atoms": 47, "contact_atoms_over_3.6_angstrom_from_the_semiconductors": 18, "structure_from_the_learned_potential": {"lattice_angstrom": [[8.027, 0.0, 0.0], [0.0, 8.027, 0.0], [-2.224, -2.76, 38.916]], "species": ["Sc", "Sc", "Sc", "Pt", "Sc", "Ge", "Ge", "Ge", "Ge", "Pt", "Ge", "Sc", "Sc", "Sc", "Ge", "Ge", "Sc", "Ge", "Ge", "Ge", "Ge", "Ge", "Ge", "Ge", "Ge", "Ge", "Ge", "Ge", "Ge", "Ge", "Ge", "Ge", "Ge", "Ge", "Ge", "Ge", "Ge", "Ge", "Ge", "Ge", "Ge", "Ge", "Ge", "Ge", "Ge", "Ge", "Ge", "Ge", "Ge", "Ge", "Ge", "Ge", "Ge", "Ge", "Ge", "Ge", "Ge", "Ge", "Ge", "Ge", "Ge", "Ge", "Ge", "Ge", "Ge", "Ge", "Ge", "Ge", "Ge", "Ge", "Ge", "Ge", "Ge", "Ge", "Ge", "Sc", "Sc", "Ge", "Sc", "Ge", "Sc", "Ge", "Pt", "Ge", "Pt", "Ge", "Sc", "Ge", "Pt", "Sc", "Sc", "Sc", "Pt", "Pt", "Sc", "Sc", "Sc", "Sc", "Pt", "Pt", "Sc", "Sc", "Sc", "Sc", "Pt", "Pt", "Sc", "Sc", "Sc", "Sc", "Pt", "Pt", "Sc", "Sc", "Sc", "Sc", "Pt", "Pt"], "cartesian_positions_angstrom": [[6.336, 6.122, -14.175], [3.254, 6.562, -13.837], [7.098, 2.743, -13.749], [4.884, 4.372, -12.91], [4.132, 1.591, -12.921], [1.188, 0.914, -12.997], [0.693, 6.386, -12.932], [2.205, 3.797, -12.823], [4.837, 6.843, -11.649], [2.384, 7.656, -11.188], [5.962, 2.742, -11.125], [7.41, 0.28, -11.086], [0.149, 4.518, -10.93], [3.69, 4.414, -10.472], [1.85, 2.191, -10.634], [6.234, 6.148, -9.681], [4.241, 0.962, -9.731], [2.041, 7.227, -8.691], [5.921, 3.851, -8.68], [1.813, 4.713, -8.54], [6.294, 0.18, -8.325], [3.865, 4.002, -7.204], [7.932, 4.024, -7.138], [4.041, 7.952, -7.125], [0.258, 7.99, -7.054], [4.038, 5.967, -5.688], [3.972, 1.979, -5.729], [-0.025, 6.006, -5.651], [0.047, 2.007, -5.697], [6.02, 2.007, -4.257], [6.02, 6.02, -4.257], [2.007, 2.007, -4.257], [2.007, 6.02, -4.257], [6.02, 4.013, -2.838], [6.02, 8.027, -2.838], [2.007, 4.013, -2.838], [2.007, 8.027, -2.838], [0.0, 0.0, -1.419], [0.0, 4.013, -1.419], [4.013, 0.0, -1.419], [4.013, 4.013, -1.419], [0.0, 2.007, 0.0], [0.0, 6.02, 0.0], [4.013, 2.007, 0.0], [4.013, 6.02, 0.0], [2.007, 6.02, 1.419], [2.007, 2.007, 1.419], [6.02, 6.02, 1.419], [6.02, 2.007, 1.419], [2.007, 8.027, 2.838], [2.007, 4.013, 2.838], [6.02, 8.027, 2.838], [6.02, 4.013, 2.838], [4.013, 4.013, 4.257], [4.013, 0.0, 4.257], [8.027, 4.013, 4.257], [8.027, 0.0, 4.257], [4.023, 6.011, 5.688], [4.018, 2.014, 5.696], [8.01, 6.019, 5.636], [8.002, 2.008, 5.727], [1.961, 5.999, 7.036], [6.061, 6.014, 7.096], [2.019, 2.003, 7.129], [5.983, 2.006, 7.196], [6.012, 4.063, 8.605], [2.072, 7.969, 8.474], [2.064, 4.041, 8.525], [5.953, 7.97, 8.578], [3.987, 4.642, 9.987], [3.921, 7.327, 10.005], [0.069, -0.013, 9.888], [8.105, 4.02, 10.023], [4.117, 2.097, 10.887], [7.972, 6.094, 11.594], [5.894, 0.158, 11.727], [2.232, 3.674, 12.156], [8.135, 1.913, 11.495], [5.988, 3.892, 12.014], [4.229, 6.036, 12.774], [2.426, 0.446, 12.326], [1.692, 6.08, 13.497], [4.454, 2.155, 13.467], [4.964, 7.9, 14.352], [0.547, 4.019, 14.472], [2.259, 2.155, 14.638], [7.065, 6.256, 14.669], [5.986, 3.723, 14.858], [1.272, 7.908, 15.136], [7.451, 1.514, 14.242], [3.476, 4.946, 15.517], [4.501, 1.857, 16.345], [4.67, 7.173, 16.73], [0.757, 5.676, 16.847], [1.193, 2.931, 16.998], [2.168, 7.891, 17.659], [6.332, 4.26, 17.544], [7.003, 7.426, 17.878], [7.33, 1.939, 18.683], [3.449, 3.236, 18.511], [4.06, 5.836, 18.944], [4.746, 1.132, 19.455], [0.855, 5.15, 19.456], [1.645, 1.954, 20.103], [2.192, 7.312, 20.38], [6.264, 5.914, 20.364], [6.653, 3.296, 20.792], [7.525, 8.051, 21.207], [3.523, 4.03, 21.526], [4.385, 7.284, 21.926], [4.742, 1.895, 22.29], [0.848, 3.305, 22.343], [1.407, 5.956, 22.606], [2.081, 1.062, 23.4], [6.337, 5.226, 23.266], [6.917, 1.971, 23.703], [7.753, 7.45, 23.966], [3.626, 5.902, 24.022]]}, "structure_relaxed_in_r2scan": {"lattice_angstrom": [[8.027, 0.0, 0.0], [0.0, 8.027, 0.0], [-2.171, -2.854, 38.897]], "species": ["Sc", "Sc", "Sc", "Pt", "Sc", "Ge", "Ge", "Ge", "Ge", "Pt", "Ge", "Sc", "Sc", "Sc", "Ge", "Ge", "Sc", "Ge", "Ge", "Ge", "Ge", "Ge", "Ge", "Ge", "Ge", "Ge", "Ge", "Ge", "Ge", "Ge", "Ge", "Ge", "Ge", "Ge", "Ge", "Ge", "Ge", "Ge", "Ge", "Ge", "Ge", "Ge", "Ge", "Ge", "Ge", "Ge", "Ge", "Ge", "Ge", "Ge", "Ge", "Ge", "Ge", "Ge", "Ge", "Ge", "Ge", "Ge", "Ge", "Ge", "Ge", "Ge", "Ge", "Ge", "Ge", "Ge", "Ge", "Ge", "Ge", "Ge", "Ge", "Ge", "Ge", "Ge", "Ge", "Sc", "Sc", "Ge", "Sc", "Ge", "Sc", "Ge", "Pt", "Ge", "Pt", "Ge", "Sc", "Ge", "Pt", "Sc", "Sc", "Sc", "Pt", "Pt", "Sc", "Sc", "Sc", "Sc", "Pt", "Pt", "Sc", "Sc", "Sc", "Sc", "Pt", "Pt", "Sc", "Sc", "Sc", "Sc", "Pt", "Pt", "Sc", "Sc", "Sc", "Sc", "Pt", "Pt"], "cartesian_positions_angstrom": [[6.298, 6.182, -14.195], [3.207, 6.596, -13.802], [7.071, 2.766, -13.742], [4.928, 4.378, -12.887], [4.12, 1.599, -12.857], [1.189, 0.96, -12.968], [0.611, 6.511, -12.904], [2.292, 3.845, -12.834], [4.89, 6.953, -11.692], [2.368, 7.588, -11.137], [5.973, 2.81, -11.076], [7.436, 0.351, -11.016], [0.208, 4.618, -10.961], [3.672, 4.601, -10.49], [1.874, 2.222, -10.698], [6.216, 6.172, -9.702], [4.217, 0.983, -9.755], [2.027, 7.226, -8.673], [5.951, 3.89, -8.701], [1.816, 4.693, -8.507], [6.237, 0.158, -8.305], [3.87, 3.988, -7.216], [7.941, 4.0, -7.12], [4.006, 7.953, -7.112], [0.224, 7.967, -7.05], [4.036, 5.963, -5.697], [3.974, 1.977, -5.724], [-0.024, 5.989, -5.647], [0.04, 1.982, -5.688], [6.02, 2.007, -4.257], [6.02, 6.02, -4.257], [2.007, 2.007, -4.257], [2.007, 6.02, -4.257], [6.02, 4.013, -2.838], [6.02, 8.027, -2.838], [2.007, 4.013, -2.838], [2.007, 8.027, -2.838], [0.0, 0.0, -1.419], [0.0, 4.013, -1.419], [4.013, 0.0, -1.419], [4.013, 4.013, -1.419], [0.0, 2.007, 0.0], [0.0, 6.02, 0.0], [4.013, 2.007, 0.0], [4.013, 6.02, 0.0], [2.007, 6.02, 1.419], [2.007, 2.007, 1.419], [6.02, 6.02, 1.419], [6.02, 2.007, 1.419], [2.007, 8.027, 2.838], [2.007, 4.013, 2.838], [6.02, 8.027, 2.838], [6.02, 4.013, 2.838], [4.013, 4.013, 4.257], [4.013, 0.0, 4.257], [8.027, 4.013, 4.257], [8.027, 0.0, 4.257], [4.023, 6.012, 5.687], [4.021, 2.015, 5.695], [8.006, 6.021, 5.637], [8.001, 2.008, 5.721], [1.961, 5.994, 7.033], [6.054, 6.027, 7.102], [2.01, 2.007, 7.121], [5.995, 2.023, 7.189], [5.986, 4.074, 8.604], [2.04, 7.97, 8.459], [2.043, 4.04, 8.517], [5.941, 7.998, 8.567], [3.966, 4.62, 9.976], [3.909, 7.403, 9.975], [0.055, -0.028, 9.907], [8.088, 4.038, 10.039], [4.124, 2.106, 10.894], [8.023, 6.094, 11.652], [5.885, 0.128, 11.739], [2.273, 3.67, 12.24], [8.159, 1.915, 11.521], [5.971, 3.938, 12.1], [4.24, 6.036, 12.915], [2.483, 0.452, 12.406], [1.677, 6.123, 13.611], [4.463, 2.177, 13.461], [5.003, 7.938, 14.371], [0.512, 4.012, 14.426], [2.268, 2.189, 14.688], [7.006, 6.239, 14.689], [6.002, 3.685, 14.944], [1.222, 7.971, 15.23], [7.452, 1.498, 14.235], [3.532, 4.916, 15.58], [4.468, 1.833, 16.378], [4.675, 7.176, 16.754], [0.748, 5.666, 16.813], [1.178, 2.931, 17.018], [2.187, 7.856, 17.72], [6.311, 4.23, 17.625], [7.007, 7.42, 17.862], [7.305, 1.902, 18.707], [3.457, 3.254, 18.521], [4.09, 5.85, 19.002], [4.708, 1.145, 19.513], [0.887, 5.185, 19.428], [1.616, 1.973, 20.096], [2.234, 7.349, 20.417], [6.338, 5.862, 20.33], [6.688, 3.256, 20.822], [7.541, 8.013, 21.209], [3.548, 3.969, 21.488], [4.453, 7.241, 21.943], [4.777, 1.864, 22.353], [0.866, 3.316, 22.374], [1.43, 5.958, 22.589], [2.122, 1.06, 23.369], [6.391, 5.182, 23.264], [6.964, 1.938, 23.721], [7.794, 7.429, 23.972], [3.612, 5.848, 24.0]]}}, {"contact_face": "(101)", "contact_strains_percent": [5.5, -3.4], "area_angstrom2": 96.6, "formula": "Ge96Pt19Sc45", "electron_barrier_eV": 0.22, "hole_barrier_eV": 0.43, "interface_energy_J_per_m2": -0.21, "depth_of_the_deepest_atom_whose_bonding_differs_from_the_bulks_angstrom": 4.3, "k_mesh": [4, 4, 1], "largest_force_eV_per_angstrom": 0.106, "relaxation_settled": true, "thickest_mixed_layer_angstrom": 3.1, "contact_atoms": 64, "contact_atoms_over_3.6_angstrom_from_the_semiconductors": 26, "structure_from_the_learned_potential": {"lattice_angstrom": [[4.013, 8.027, 0.0], [-8.027, 8.027, 0.0], [1.046, -2.774, 35.556]], "species": ["Pt", "Pt", "Sc", "Sc", "Sc", "Sc", "Pt", "Pt", "Sc", "Pt", "Ge", "Sc", "Ge", "Ge", "Ge", "Pt", "Ge", "Ge", "Sc", "Ge", "Sc", "Sc", "Sc", "Sc", "Ge", "Sc", "Ge", "Ge", "Ge", "Ge", "Ge", "Ge", "Ge", "Ge", "Ge", "Ge", "Ge", "Ge", "Ge", "Ge", "Ge", "Ge", "Ge", "Ge", "Ge", "Ge", "Ge", "Ge", "Ge", "Ge", "Ge", "Ge", "Ge", "Ge", "Ge", "Ge", "Ge", "Ge", "Ge", "Ge", "Ge", "Ge", "Ge", "Ge", "Ge", "Ge", "Ge", "Ge", "Ge", "Ge", "Ge", "Ge", "Ge", "Ge", "Ge", "Ge", "Ge", "Ge", "Ge", "Ge", "Ge", "Ge", "Ge", "Ge", "Ge", "Ge", "Ge", "Ge", "Ge", "Ge", "Ge", "Ge", "Ge", "Ge", "Ge", "Ge", "Ge", "Ge", "Ge", "Ge", "Ge", "Ge", "Ge", "Ge", "Ge", "Ge", "Sc", "Ge", "Ge", "Sc", "Ge", "Sc", "Ge", "Ge", "Ge", "Sc", "Sc", "Sc", "Sc", "Ge", "Pt", "Ge", "Pt", "Sc", "Sc", "Sc", "Pt", "Sc", "Sc", "Sc", "Pt", "Pt", "Sc", "Sc", "Sc", "Sc", "Pt", "Pt", "Sc", "Sc", "Sc", "Sc", "Sc", "Sc", "Pt", "Pt", "Pt", "Pt", "Sc", "Sc", "Sc", "Sc", "Sc", "Sc", "Pt", "Pt", "Sc", "Sc", "Sc", "Sc"], "cartesian_positions_angstrom": [[-4.6, 6.68, -15.688], [-2.794, 10.971, -15.32], [-4.765, 4.571, -13.967], [-1.343, 5.122, -14.553], [-2.766, 8.252, -14.281], [1.285, 9.526, -14.345], [1.322, 4.463, -14.057], [-0.234, 0.284, -13.999], [-3.802, 13.419, -13.714], [-0.307, 7.426, -13.342], [-5.736, 7.464, -13.487], [-5.737, 10.203, -13.063], [-0.424, 2.63, -13.008], [-3.094, 10.701, -12.86], [2.016, 6.814, -12.56], [-2.713, 3.605, -12.606], [-0.734, 9.924, -12.43], [-2.428, 6.24, -12.234], [0.238, 0.017, -11.176], [-5.994, 5.85, -11.622], [-4.216, 8.058, -10.983], [0.128, 4.64, -11.309], [0.127, 7.966, -10.609], [-4.093, 4.24, -10.456], [-1.807, 2.082, -10.443], [-3.898, 12.115, -10.573], [2.266, 6.148, -10.013], [-6.034, 10.223, -10.276], [-2.086, 9.949, -10.124], [-1.916, 6.09, -9.785], [-6.024, 8.065, -8.798], [2.04, 8.205, -8.55], [-1.922, 3.866, -8.6], [-2.019, 12.141, -8.558], [1.951, 4.014, -8.58], [-1.98, 8.132, -8.405], [-7.948, 8.058, -7.194], [-4.106, 8.062, -7.167], [0.063, 8.013, -7.05], [0.022, 11.996, -7.14], [0.009, 3.992, -7.085], [-4.038, 12.009, -7.125], [0.013, 1.975, -5.678], [0.0, 6.0, -5.661], [0.004, 10.028, -5.663], [-4.018, 6.024, -5.729], [-4.024, 10.02, -5.677], [-4.008, 14.064, -5.729], [-6.02, 6.02, -4.257], [-6.02, 10.033, -4.257], [2.007, 6.02, -4.257], [-2.007, 2.007, -4.257], [-2.007, 6.02, -4.257], [-2.007, 10.033, -4.257], [-6.02, 8.027, -2.838], [-6.02, 12.04, -2.838], [2.007, 8.027, -2.838], [-2.007, 4.013, -2.838], [-2.007, 8.027, -2.838], [-2.007, 12.04, -2.838], [-4.013, 4.013, -1.419], [-4.013, 8.027, -1.419], [-4.013, 12.04, -1.419], [-8.027, 8.027, -1.419], [0.0, 4.013, -1.419], [0.0, 8.027, -1.419], [-4.013, 6.02, 0.0], [-4.013, 10.033, 0.0], [-4.013, 14.047, 0.0], [0.0, 2.007, 0.0], [0.0, 6.02, 0.0], [0.0, 10.033, 0.0], [-2.007, 2.007, 1.419], [-2.007, 6.02, 1.419], [-2.007, 10.033, 1.419], [-6.02, 6.02, 1.419], [-6.02, 10.033, 1.419], [2.007, 6.02, 1.419], [-2.007, 4.013, 2.838], [-2.007, 8.027, 2.838], [-2.007, 12.04, 2.838], [-6.02, 8.027, 2.838], [-6.02, 12.04, 2.838], [2.007, 8.027, 2.838], [-8.027, 8.027, 4.257], [0.0, 4.013, 4.257], [0.0, 8.027, 4.257], [-4.013, 4.013, 4.257], [-4.013, 8.027, 4.257], [-4.013, 12.04, 4.257], [0.088, 1.999, 5.683], [-0.101, 6.006, 5.711], [-0.019, 10.062, 5.676], [-3.942, 6.013, 5.676], [-3.884, 10.015, 5.695], [-4.033, 14.062, 5.662], [-1.959, 14.024, 7.026], [-5.861, 10.091, 7.116], [1.915, 5.973, 7.079], [2.004, 10.061, 7.042], [-1.93, 9.99, 7.242], [-2.047, 6.103, 7.27], [-2.494, 12.031, 8.47], [1.431, 8.077, 8.438], [-5.953, 7.968, 8.547], [-2.21, 3.958, 8.606], [-4.163, 14.261, 8.885], [-1.774, 8.147, 8.904], [1.996, 4.121, 8.865], [0.191, 2.065, 8.935], [-4.072, 8.656, 10.081], [-3.016, 6.035, 10.192], [-0.302, 4.608, 10.335], [-1.441, 12.703, 10.56], [2.776, 8.434, 10.505], [-4.11, 11.365, 10.895], [0.144, 7.453, 10.94], [-2.531, 2.941, 11.174], [-6.4, 7.535, 11.314], [2.794, 6.114, 11.45], [0.272, 2.266, 11.649], [-1.556, 10.409, 11.904], [-1.777, 5.625, 12.695], [-3.121, 8.217, 12.718], [0.944, 4.57, 12.935], [-4.568, 4.799, 13.033], [0.478, 9.508, 13.122], [2.952, 8.417, 13.273], [-5.931, 9.715, 13.519], [-3.695, 13.568, 13.552], [-3.497, 10.919, 13.707], [-5.489, 7.126, 14.058], [-1.899, 3.328, 14.39], [-0.085, 7.225, 14.252], [-1.182, 10.229, 15.006], [-3.014, 6.196, 15.144], [0.428, 2.505, 15.513], [2.432, 6.373, 15.404], [-5.08, 11.8, 15.705], [-7.281, 7.913, 15.996], [-3.961, 8.992, 16.173], [-2.014, 12.999, 16.24], [0.054, 5.072, 16.423], [1.668, 8.799, 16.319], [-3.552, 3.92, 16.476], [-1.372, 7.892, 16.499], [-3.622, 11.249, 17.925], [-5.386, 7.183, 17.759], [-6.689, 10.375, 18.007], [-4.938, 14.009, 17.968], [-2.905, 6.142, 18.27], [-1.023, 10.099, 18.267], [-1.658, 3.137, 18.231], [0.184, 7.251, 18.749], [0.487, 4.658, 19.198], [2.65, 8.538, 18.898], [-1.912, 12.944, 19.367], [-4.035, 8.972, 19.367], [-5.097, 11.93, 20.184], [-6.954, 7.787, 19.795]]}, "structure_relaxed_in_r2scan": {"lattice_angstrom": [[4.013, 8.027, 0.0], [-8.027, 8.027, 0.0], [1.114, -2.813, 35.558]], "species": ["Pt", "Pt", "Sc", "Sc", "Sc", "Sc", "Pt", "Pt", "Sc", "Pt", "Ge", "Sc", "Ge", "Ge", "Ge", "Pt", "Ge", "Ge", "Sc", "Ge", "Sc", "Sc", "Sc", "Sc", "Ge", "Sc", "Ge", "Ge", "Ge", "Ge", "Ge", "Ge", "Ge", "Ge", "Ge", "Ge", "Ge", "Ge", "Ge", "Ge", "Ge", "Ge", "Ge", "Ge", "Ge", "Ge", "Ge", "Ge", "Ge", "Ge", "Ge", "Ge", "Ge", "Ge", "Ge", "Ge", "Ge", "Ge", "Ge", "Ge", "Ge", "Ge", "Ge", "Ge", "Ge", "Ge", "Ge", "Ge", "Ge", "Ge", "Ge", "Ge", "Ge", "Ge", "Ge", "Ge", "Ge", "Ge", "Ge", "Ge", "Ge", "Ge", "Ge", "Ge", "Ge", "Ge", "Ge", "Ge", "Ge", "Ge", "Ge", "Ge", "Ge", "Ge", "Ge", "Ge", "Ge", "Ge", "Ge", "Ge", "Ge", "Ge", "Ge", "Ge", "Ge", "Ge", "Sc", "Ge", "Ge", "Sc", "Ge", "Sc", "Ge", "Ge", "Ge", "Sc", "Sc", "Sc", "Sc", "Ge", "Pt", "Ge", "Pt", "Sc", "Sc", "Sc", "Pt", "Sc", "Sc", "Sc", "Pt", "Pt", "Sc", "Sc", "Sc", "Sc", "Pt", "Pt", "Sc", "Sc", "Sc", "Sc", "Sc", "Sc", "Pt", "Pt", "Pt", "Pt", "Sc", "Sc", "Sc", "Sc", "Sc", "Sc", "Pt", "Pt", "Sc", "Sc", "Sc", "Sc"], "cartesian_positions_angstrom": [[-4.664, 6.686, -15.707], [-2.902, 10.992, -15.367], [-4.777, 4.605, -13.973], [-1.396, 5.126, -14.53], [-2.816, 8.232, -14.26], [1.215, 9.512, -14.274], [1.28, 4.503, -14.028], [-0.319, 0.268, -14.038], [-3.809, 13.448, -13.749], [-0.341, 7.404, -13.299], [-5.794, 7.534, -13.511], [-5.76, 10.26, -13.047], [-0.459, 2.642, -13.013], [-3.117, 10.718, -12.909], [1.963, 6.747, -12.538], [-2.751, 3.62, -12.536], [-0.784, 9.971, -12.284], [-2.478, 6.249, -12.18], [0.205, 0.136, -11.198], [-6.035, 5.898, -11.643], [-4.242, 8.136, -11.032], [0.124, 4.471, -11.179], [0.113, 7.909, -10.586], [-4.139, 4.343, -10.402], [-1.883, 2.043, -10.347], [-3.868, 12.095, -10.602], [2.321, 6.161, -10.009], [-6.056, 10.229, -10.262], [-2.114, 9.932, -10.018], [-1.853, 6.032, -9.761], [-6.007, 8.036, -8.789], [2.046, 8.189, -8.512], [-1.948, 3.821, -8.556], [-2.035, 12.129, -8.515], [1.966, 4.026, -8.586], [-1.954, 8.063, -8.374], [-7.929, 8.064, -7.182], [-4.098, 8.072, -7.148], [0.08, 8.009, -7.009], [0.002, 12.015, -7.113], [0.007, 3.997, -7.075], [-4.039, 12.024, -7.091], [0.013, 1.984, -5.674], [0.003, 5.996, -5.648], [0.001, 10.036, -5.655], [-4.016, 6.038, -5.715], [-4.022, 10.024, -5.668], [-4.004, 14.077, -5.717], [-6.02, 6.02, -4.257], [-6.02, 10.033, -4.257], [2.007, 6.02, -4.257], [-2.007, 2.007, -4.257], [-2.007, 6.02, -4.257], [-2.007, 10.033, -4.257], [-6.02, 8.027, -2.838], [-6.02, 12.04, -2.838], [2.007, 8.027, -2.838], [-2.007, 4.013, -2.838], [-2.007, 8.027, -2.838], [-2.007, 12.04, -2.838], [-4.013, 4.013, -1.419], [-4.013, 8.027, -1.419], [-4.013, 12.04, -1.419], [-8.027, 8.027, -1.419], [0.0, 4.013, -1.419], [0.0, 8.027, -1.419], [-4.013, 6.02, 0.0], [-4.013, 10.033, 0.0], [-4.013, 14.047, 0.0], [0.0, 2.007, 0.0], [0.0, 6.02, 0.0], [0.0, 10.033, 0.0], [-2.007, 2.007, 1.419], [-2.007, 6.02, 1.419], [-2.007, 10.033, 1.419], [-6.02, 6.02, 1.419], [-6.02, 10.033, 1.419], [2.007, 6.02, 1.419], [-2.007, 4.013, 2.838], [-2.007, 8.027, 2.838], [-2.007, 12.04, 2.838], [-6.02, 8.027, 2.838], [-6.02, 12.04, 2.838], [2.007, 8.027, 2.838], [-8.027, 8.027, 4.257], [0.0, 4.013, 4.257], [0.0, 8.027, 4.257], [-4.013, 4.013, 4.257], [-4.013, 8.027, 4.257], [-4.013, 12.04, 4.257], [0.081, 2.004, 5.661], [-0.088, 6.008, 5.701], [-0.007, 10.054, 5.661], [-3.926, 6.014, 5.669], [-3.895, 10.016, 5.684], [-4.011, 14.062, 5.662], [-1.938, 14.025, 7.022], [-5.89, 10.072, 7.069], [1.934, 5.973, 7.066], [2.012, 10.041, 7.037], [-1.932, 9.984, 7.205], [-2.032, 6.062, 7.256], [-2.462, 12.028, 8.444], [1.429, 8.067, 8.422], [-5.911, 7.99, 8.534], [-2.16, 3.932, 8.622], [-4.096, 14.254, 8.872], [-1.768, 8.122, 8.836], [2.051, 4.093, 8.795], [0.204, 2.019, 8.953], [-4.032, 8.65, 10.02], [-2.93, 6.049, 10.216], [-0.159, 4.61, 10.178], [-1.368, 12.712, 10.492], [2.77, 8.368, 10.472], [-4.071, 11.398, 10.887], [0.11, 7.452, 10.934], [-2.389, 3.028, 11.252], [-6.366, 7.545, 11.337], [2.753, 6.073, 11.439], [0.279, 2.243, 11.637], [-1.552, 10.398, 11.784], [-1.817, 5.693, 12.732], [-3.09, 8.278, 12.695], [0.792, 4.569, 12.918], [-4.621, 4.79, 13.022], [0.429, 9.587, 13.088], [2.913, 8.468, 13.246], [-5.928, 9.749, 13.527], [-3.769, 13.6, 13.6], [-3.49, 10.938, 13.702], [-5.497, 7.119, 14.01], [-1.98, 3.339, 14.476], [-0.083, 7.267, 14.254], [-1.204, 10.246, 15.015], [-3.018, 6.213, 15.141], [0.367, 2.49, 15.532], [2.393, 6.391, 15.422], [-5.107, 11.797, 15.706], [-7.273, 7.895, 15.954], [-3.948, 8.986, 16.186], [-2.053, 12.988, 16.24], [0.047, 5.067, 16.451], [1.692, 8.792, 16.351], [-3.594, 3.96, 16.56], [-1.332, 7.881, 16.508], [-3.651, 11.239, 17.91], [-5.404, 7.177, 17.767], [-6.724, 10.336, 17.998], [-4.935, 14.051, 17.972], [-2.886, 6.148, 18.292], [-1.039, 10.094, 18.252], [-1.643, 3.14, 18.224], [0.187, 7.238, 18.776], [0.454, 4.643, 19.273], [2.62, 8.539, 18.966], [-1.926, 12.905, 19.326], [-4.056, 8.979, 19.342], [-5.105, 11.92, 20.168], [-6.98, 7.755, 19.816]]}}], "notes_on_the_results": {"notes": ["at electron barriers under 0.28 eV the Fermi level is inside r²SCAN's own conduction band, whose electrons may hold the barrier up", "in all of its cells the two crystals have mixed, so the interface isn't abrupt: the barrier there is that of the mixed layer found, and not of the contact's own crystal and face, and the interface energy includes the heat of that reaction, as far as this thin cell and short search let it go", "the search could add or remove atoms at the chemical potentials given, as if from a reservoir, and the interface energy includes what that gained; had the two crystals been their only source, with pure elements left over, the same cells would give 0.04 J/m², or less if those elements reacted in turn"]}, "run_times": ["structure search with the learned potential PET-MAD, 2 runs (118 to 160 atoms): 514 to 776 s each on 16 vCPUs (AMD EPYC).", "r²SCAN relaxation in our DFT code, 2 runs (118 to 160 atoms): 127 to 252 s each on 16 vCPUs (AMD EPYC).", "r²SCAN single point in our DFT code (118 atoms): 613 s on 16 vCPUs (AMD EPYC).", "r²SCAN single point in our DFT code (160 atoms): 170 s on 60 vCPUs (AMD EPYC)."]}